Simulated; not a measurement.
{"formula": "Pb2YUO8", "space_group": "Cmmm", "property": "relaxed structure and formation energy", "method": {"name": "r²SCAN", "program": "dft", "known_error": "On compounds of Pa to Cm in our tests, with or without rVV10, it missed over 50 measured formation enthalpies by 0.07 to 0.08 eV per atom and 147 volumes by 2.2% on average. Its competing phases and elements may have used any of our builds. Put on one zero, their energies agreed within 0.13 meV per atom in nine of ten, but about one magnetic run in fifty ended in another state."}, "notes": ["A learned potential took the relaxation's first steps, and DFT finished it. No distortion of lower symmetry was looked for, except any that an order of spins or orbitals brings, so the crystal may be unstable against one.", "The values with spin–orbit coupling rest on a further run, with no atom moved. All the others leave it out. With Pa to Cm we haven't tested the coupling's effect on the formation energy against measurement, and it can differ much between functionals and between programs.", "The hull is built from a list of measured and predicted phases of these elements, in the same method. Most of those were relaxed by a learned potential and then loosely by DFT, which in a few left the potential's cell as it was.", "In our tests the cohesive energies of 22 transition metals missed by 0.4 eV per atom on average, and a compound carries its elements' errors in proportion.", "In our tests the cohesive energies of Th to Cm missed by up to 1 eV per atom.", "Without spin–orbit coupling, which lowers free atoms of Tl, Pb, Bi and Po, the cohesive energy is too high.", "The states at the Fermi level are averaged over about 0.1 eV.", "A label such as O1 counts that element's sites, in the structure's order.", "The formation energy is relative to fcc Pb, hcp Y (ferromagnetic in r²SCAN, unlike the real metal; the moments lower that metal by about 40 meV per Y atom), α-U and O₂ molecules.", "Our list of phases has no other structure of this formula, so none was compared.", "Uranium has no stable isotope, so this crystal is radioactive."], "values": {"formation_energy_eV_per_atom": -2.339, "energy_above_hull_meV_per_atom": 94, "cohesive_energy_eV_per_atom": 5.5, "band_gap_eV": 0.0, "states_at_fermi_level_per_eV_per_atom": 0.18, "unenhanced_sommerfeld_coefficient_mJ_per_K2_per_mol_of_atoms": 0.42, "density_g_per_cm3": 8.0, "volume_Å3_per_atom": 15.04, "magnetic_order": "none", "formation_energy_with_spin_orbit_eV_per_atom": -2.314, "band_gap_with_spin_orbit_eV": 0.0, "states_at_fermi_level_with_spin_orbit_per_eV_per_atom": 0.19, "dimensions_of_bonding": 3, "is_polar": false, "nearest_neighbours_Å": {"U–O": 2.06, "Pb–O": 2.19, "Y–O": 2.23}, "neighbours": {"Pb": "6 O (2 at 2.19, 2 at 2.27 and 2 at 2.30 Å) [PbO₆ octahedron, angles 77 to 102°]", "Y": "6 O (2 at 2.23 and 4 at 2.29 Å) [YO₆ octahedron, angles 70 to 110°]", "U": "6 O (4 at 2.06 and 2 at 2.16 Å) [UO₆ octahedron, angles 80 to 100°]", "O1": "2 Pb at 2.19 Å and 1 Y at 2.23 Å", "O2": "1 U at 2.16 Å and 2 Pb at 2.27 Å", "O3": "1 U at 2.06 Å, 1 Y at 2.29 Å and 1 Pb at 2.30 Å"}, "shortest_distances_of_other_pairs_Å": {"Pb–Pb": 3.42, "Y–U": 3.46, "Pb–Y": 3.99}, "lowest_mixture_of_other_formulas": [{"formula": "PbO2", "space_group": "P4_2/mnm", "share_of_atoms": 0.375, "formation_energy_eV_per_atom": -0.964, "structure_is_from": "the Materials Project"}, {"formula": "Y2UO6", "space_group": "Immm", "share_of_atoms": 0.375, "formation_energy_eV_per_atom": -3.741, "structure_is_by_analogy": true}, {"formula": "PbUO4", "space_group": "Pbcm", "share_of_atoms": 0.25, "formation_energy_eV_per_atom": -2.671, "structure_is_from": "the Materials Project"}], "energy_above_that_mixture_meV_per_atom": 94}, "structure": {"cell": {"a": 7.211, "b": 7.235, "c": 6.918}, "sites": [["Pb", "4k", 0, 0, 0.2475], ["Y", "2b", 0.5, 0, 0], ["U", "2c", 0.5, 0, 0.5], ["O", "4g", 0.1902, 0, 0], ["O", "4h", 0.2002, 0, 0.5], ["O", "8n", 0, 0.3177, 0.2713]], "relaxed_in": "r²SCAN", "before_relaxation": {"source": "a calculated one from the Alexandria database", "space_group": "Cmmm", "cell": {"a": 7.314, "b": 7.353, "c": 6.962}, "sites": [["Pb", "4k", 0, 0, 0.2479], ["Y", "2b", 0.5, 0, 0], ["U", "2c", 0.5, 0, 0.5], ["O", "4g", 0.1917, 0, 0], ["O", "4h", 0.2027, 0, 0.5], ["O", "8n", 0, 0.3196, 0.2723]]}}, "notes_on_the_results": {"notes": ["Through its 6 O, Pb shares edges with 2 Pb, and corners with 4 Y and 4 U. Through its 6 O, Y shares edges with 2 U, and corners with 8 Pb. Through its 6 O, U shares edges with 2 Y, and corners with 8 Pb.", "No lower state came from starting with parallel spins.", "Its Fermi level lies about 0.7 eV above a gap of about 1.2 eV, with 1 electron between them for every 12 atoms."]}, "run_times": {"relaxation_and_ground_state": ["The learned potential PET-OMat, first guess at the structure, which DFT may not use (12 atoms): 11 s on 4 vCPUs (AMD EPYC).", "r²SCAN single point, 5 runs (12 atoms): from 13 s (96 k-points, light settings) to 37 s (500 k-points) on 4 vCPUs (Intel Xeon), summing to 1.9 min.", "r²SCAN relaxation (12 atoms, 200 k-points, 7 steps): 43 s on 16 vCPUs (Intel Xeon).", "r²SCAN single point with band energies (12 atoms, 256 k-points, bands at 222 k-points): 16 s on 16 vCPUs (Intel Xeon).", "r²SCAN single point with density of states (12 atoms, 108 k-points, 864-point k-mesh for the density of states): 13 s on 16 vCPUs (Intel Xeon).", "r²SCAN+SOC single point with density of states (12 atoms, 108 k-points, 864-point k-mesh for the density of states): 50 s on 16 vCPUs (Intel Xeon).", "Together these used 41 vCPU-minutes."]}}